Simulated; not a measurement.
{"formula": "KTl2SbCl6", "space_group": "R3", "property": "effective masses", "method": {"name": "r²SCAN+rVV10 without spin–orbit coupling or phonons, as the bare bands' conductivity masses, averaged over each edge's carriers at 300 K", "program": "The DFT code and BoltzTraP2 26.3.1"}, "notes": ["A carrier's mass is the harmonic mean over directions.", "The distance to the next band is the least at one k-point, among the states within 0.1 eV of the edge.", "A density-of-states mass gives the effective density of states at 300 K, and can lie under the conductivity mass where a band isn't parabolic.", "Spin–orbit coupling on its heavy atoms can change the masses markedly.", "Coordinates of k are in the reciprocal axes of the conventional cell.", "The remaining notes are on the crystal's structure and ground state.", "Without spin–orbit coupling, the gap in r²SCAN+rVV10 of a halide of Tl or Pb is typically about 10% too narrow.", "With spin–orbit coupling a gap in r²SCAN+rVV10 is usually too narrow, so it needn't be nearer the real one than the gap without."], "caution": "Some of these results are doubtful; see the notes after them.", "structure": {"cell": {"a": 7.883, "c": 17.391}, "sites": [["K", "3a", 0, 0, 0], ["Tl", "3a", 0, 0, 0.2358], ["Tl", "3a", 0, 0, 0.7524], ["Sb", "3a", 0, 0, 0.5142], ["Cl", "9b", 0.033, 0.761, 0.6066], ["Cl", "9b", 0.0643, 0.3308, 0.1079]], "relaxed_in": "r²SCAN+rVV10", "starting_structure": "a calculated one from the Alexandria database"}, "values": {"electron_mass_mₑ": 1.4, "electron_masses_by_direction_mₑ": {"in the ab plane": 1.9, "along c": 1.0}, "electron_density_of_states_mass_mₑ": 1.4, "effective_density_of_conduction_states_at_300_K_per_cm3": 4.2e+19, "conduction_bottom_at": "zone-boundary point k = (0, 0, 1.5)", "distance_to_the_next_conduction_band_eV": 0.74, "hole_mass_mₑ": 5.3, "hole_masses_by_direction_mₑ": {"in the ab plane": 4.4, "along c": 9.7}, "hole_density_of_states_mass_mₑ": 4.5, "effective_density_of_valence_states_at_300_K_per_cm3": 2.4e+20, "valence_top_at": "zone-boundary point k = (0, 0, 1.5)", "distance_to_the_next_valence_band_eV": 0.59}, "ground_state": {"method": "r²SCAN+rVV10", "program": "dft", "energy_above_hull_meV_per_atom": 47, "magnetic_order": "none"}, "notes_on_the_results": {"notes": ["The remaining notes are on the crystal's structure and ground state.", "The crystal's relaxation moved far from the starting structure."], "on_the_method": {"known_error": "We have no test on bands as narrow as its holes', whose masses depend strongly on the functional, and whose real carriers often hop as small polarons."}}, "run_times": {"this_property": ["r²SCAN+rVV10 single point with band energies (10 atoms, 3×3×3 k-mesh, bands at 30 k-points): 26 s on 4 vCPUs (Intel Xeon).", "r²SCAN+rVV10 single point with band energies, 4 runs (10 atoms, 3×3×3 k-mesh): from 9 s (bands at 83 k-points) to 50 s (bands at 320 k-points) on 16 vCPUs, summing to 87 s.", "BoltzTraP2, band interpolation and Boltzmann transport (10 atoms, 3 bands, 236 irreducible k-points): 3 s on 4 vCPUs (AMD EPYC).", "Together these used 25 vCPU-minutes."]}}